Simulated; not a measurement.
{"formula": "MgO", "space_group": "Fm-3m", "property": "a dopant's or impurity's charge states, levels and formation energy", "of": {"defect": "interstitial Ar"}, "series": ["Guests between the atoms in MgO (Fm-3m)", "Ar between the atoms in different crystals"], "results": {"r²SCAN": {"method": {"name": "r²SCAN supercell at one k-point, searched from several starting structures in PBEsol, corrected for its size, and set against HSE06's band edges, with the energies of the states that are stable or nearly so from a larger supercell of 160 atoms", "program": "VASP 6.6.1 for the supercells and the alignment of the band edges, and our DFT code for the host's permittivities, gap in HSE06 and competing phases, with our own scripts for the search, the relaxations and the size correction", "known_error": "As it's run here, against 10 measured levels of interstitials (all in Si or Ge), this method was 0.08 eV off on average, or 7% of the gap (18% at worst), where guessing mid-gap is 27% off. Any that it didn't find in the gap (2) count as at its edge. That passed our mark. The tests of the method as it's run here weren't blind: the calculation, and our rules for which values count, were refined after results on those cases had been seen, though nothing was fitted to them. Formation energies were checked only for 8 interstitial 3d metals in Si, and were 0.43 eV (16%) from measured ones on average, and mostly too low.", "formation_energies": "They are VASP's, all shifted by under 0.01 eV, which is our DFT code's difference from it on single points at a charge of 0, each with its own elements. That is because VASP's PAW files here are lighter."}, "values": {"host_band_gap_in_HSE06_eV": 6.54, "stable_charges": [2, 0], "transition_levels": [{"charges": "+2/0", "above_valence_band_eV": 3.17, "below_conduction_band_eV": 3.37}], "formation_energy_with_fermi_level_at_valence_band_top_eV": {"+2": 6.23, "+1": 9.78, "0": 12.57}, "formation_energy_with_fermi_level_in_mid_gap_eV": 12.57, "growth_for_these_energies": {"favours_the_defect": "most", "chemical_potentials_from_elements_at_0_K_eV": {"Ar": 0.0}, "in_equilibrium_with": ["elemental Ar"]}, "capture_of_a_carrier": {"charge_before": 1, "captures": "hole", "zero_phonon_line_eV": 3.56, "relaxation_energy_eV": 2.98, "mean_phonon_energy_meV": null, "huang_rhys_factor": null, "classical_barrier_to_nonradiative_capture_eV": 0.03, "emission_peak_if_radiative_eV": null, "emission_width_at_300_K_eV": null}}, "bader_charges": {"method": "Bader's partition of r²SCAN's density in our DFT code, on VASP's structures and spins, in units of e. They are usually much smaller than formal charges.", "by_the_cell's_charge": {"+2": {"guest": -0.15, "nearest_neighbours": [{"element": "Mg", "count": 6, "mean_charge": 1.73, "in_the_perfect_crystal": 1.74}, {"element": "O", "count": 1, "mean_charge": -0.9, "in_the_perfect_crystal": -1.74}]}, "0": {"guest": -0.18, "nearest_neighbours": [{"element": "Mg", "count": 3, "mean_charge": 1.73, "in_the_perfect_crystal": 1.74}, {"element": "O", "count": 4, "mean_charge": -1.7, "in_the_perfect_crystal": -1.74}]}}}, "second_code": {"method": "Our DFT code repeated the stable states in r²SCAN as single points on VASP's structures and spins, with its own PAW files and its own energies of the elements. It then searched each for a lower electronic state, with the spin free and the atoms held. The structures, the band edges, any change in a larger supercell and any hydrogen-like estimate are taken from the first calculation, so those aren't checked.", "levels_above_valence_band": {"(+2/0)": {"VASP_eV": 3.17, "dft_eV": 3.2, "difference_as_percent_of_the_gap": 0.4}}, "formation_energy_from_the_elements_in_mid_gap": {"VASP_eV": 12.57, "dft_eV": 12.57, "difference_as_percent": 0.0}, "search_by_charge": {"+2": "It found no state more than 0.05 eV lower.", "0": "It found no state more than 0.05 eV lower."}}, "g0w0": {"method": "Our DFT code ran G₀W₀ from r²SCAN, without spin–orbit coupling, on the host's own cell, with a k-mesh of 5×5×5, and on the defect's closed shells, with the supercell's 78 sites and one k-point. A closed shell's quasiparticle gives the level with the atoms held, and our own code corrects that for the cell's size, taking its charge as a point. VASP's energy of the relaxation that follows is added where an electron leaves, and subtracted where one arrives. A level that takes several electrons at once is the mean of its steps. These levels weren't converged in the cell's size or checked against measurements, and a d or f level can depend strongly on the functional from which G₀W₀ starts.", "host's_gap_eV": 8.15, "levels": {"(+2/0)": {"r²SCAN's_level_as_percent_of_HSE06's_gap": 49, "G₀W₀'s_level_above_its_valence_band_eV": 4.08, "as_percent_of_its_gap": 50, "steps": [{"from_charge": 2, "to_charge": 1, "G₀W₀'s_level_with_the_atoms_held_eV": 8.35, "r²SCAN's_relaxation_energy_eV": 3.24, "change_in_a_larger_supercell_eV": -0.06}, {"from_charge": 0, "to_charge": 1, "G₀W₀'s_level_with_the_atoms_held_eV": 1.57, "r²SCAN's_relaxation_energy_eV": 1.5, "change_in_a_larger_supercell_eV": 0.05}]}}}}, "HSE06": {"method": {"name": "HSE06 supercell at one k-point, with the atoms relaxed from where r²SCAN left them after a search in PBEsol, and also from where the other hybrid did, and corrected for its size, with r²SCAN's changes of energy in a larger supercell of 160 atoms", "program": "Our DFT code, after the semilocal runs in VASP 6.6.1, with our own scripts for the search, the relaxations and the size correction", "known_error": "As it's run here, against 9 measured levels of interstitials (all in Si or Ge), this method was 0.13 eV off on average, or 12% of the gap (28% at worst), where guessing mid-gap is 26% off. Any that it didn't find in the gap (2) count as at its edge. That missed our pass mark, since it lacked over a fifth of the levels. It gave no value for 1 more. The tests of the method as it's run here weren't blind: the calculation, and our rules for which values count, were refined after results on those cases had been seen, though nothing was fitted to them."}, "values": {"host_band_gap_eV": 6.54, "stable_charges": [2, 0], "transition_levels": [{"charges": "+2/0", "above_valence_band_eV": 3.19, "below_conduction_band_eV": 3.35}]}}, "DD-RSH-CAM": {"method": {"name": "DD-RSH-CAM supercell at one k-point, with the atoms relaxed from where r²SCAN left them after a search in PBEsol, and corrected for its size, with r²SCAN's changes of energy in a larger supercell of 160 atoms", "program": "Our DFT code, after the semilocal runs in VASP 6.6.1, with our own scripts for the search, the relaxations and the size correction", "known_error": "As it's run here, against 9 measured levels of interstitials (all in Si or Ge), this method was 0.23 eV off on average, or 20% of the gap (54% at worst), and mostly too high, where guessing mid-gap is 26% off. Any that it didn't find in the gap (2) count as at its edge. That missed our pass mark, since it lacked over a fifth of the levels. It gave no value for 1 more. The tests of the method as it's run here weren't blind: the calculation, and our rules for which values count, were refined after results on those cases had been seen, though nothing was fitted to them."}, "values": {"host_band_gap_eV": 8.53, "stable_charges": [3, 2, 0], "further_charges_may_be_stable": true, "transition_levels": [{"charges": "+3/+2", "above_valence_band_eV": 1.1, "below_conduction_band_eV": 7.43}, {"charges": "+2/0", "above_valence_band_eV": 4.58, "below_conduction_band_eV": 3.94}]}}}, "formation_energy_from_the_elements_in_mid_gap": {"about": "The guest comes from its element at 0 K, and any atom that it replaces returns to its own, so no compound limits their chemical potentials. The Fermi level is in the middle of HSE06's gap, and each method has its own lowest charge there. The elements have r²SCAN's structures and magnetic orders in each method, but for weak moments and moves worth under 0.05 eV, and any change that r²SCAN found in a larger supercell is added in each. Unless it's noted otherwise, the r²SCAN and rev-vdW-DF2 values are VASP's, shifted by our DFT code's difference from it on single points in r²SCAN. The HSE06 value comes from the same code and supercells as its levels, with no dispersion forces. The rev-vdW-DF2 value comes from single points in VASP on r²SCAN's structures and spins, at each charge within 0.5 eV of the lowest in r²SCAN. HSE06's and rev-vdW-DF2's formation energies haven't been checked against measurements.", "r²SCAN": {"program": "VASP, shifted towards our DFT code", "charge": 0, "energy_eV": 12.57}, "HSE06": {"program": "our DFT code", "charge": 0, "energy_eV": 12.55, "by_charge_with_fermi_level_at_valence_band_top_eV": {"+2": 6.18, "0": 12.55}}, "rev-vdW-DF2": {"program": "VASP, shifted towards our DFT code", "charge": 0, "energy_eV": 12.37}, "agreement": {"on_the_sign": "they agree", "spread_eV": 0.2, "spread_as_percent_of_the_mean_size": 2}}, "explaining_quantities": {"about": "These are for the first supercell, and the charges that came out stable, except those whose energy is only an estimate. Each functional relaxes from the last one's structure, and stops once it's predicted to gain under 8 meV more (16 in r²SCAN, after its first step), so distances may be a few hundredths of an Å off its own minimum, or still the last one's. One k-point can split bonds that should be equal, by as much as 6% for a soft centre in a narrow gap, and so a splitting of that size doesn't show a real distortion. A guest's move off its site may be false too. Orbitals are Kohn–Sham ones at the supercell's one k-point, which misses the band edges, and count from that functional's own valence-band top with no correction for the cell's charge, so they aren't transition levels. The nearest atoms needn't all be bonded.", "host_band_edges_on_r²SCAN's_structure_with_the_mean_potentials_aligned": {"r²SCAN": {"valence_band_top_eV": 0.0, "conduction_band_bottom_eV": 5.66}, "HSE06": {"valence_band_top_eV": -0.84, "conduction_band_bottom_eV": 5.7}}, "host_static_permittivity_in_r²SCAN_principal_values": [9.8, 9.8, 9.8], "r²SCAN": {"moments_and_shares": "within VASP's atomic spheres", "by_charge": {"+2": {"nearest_atoms_Å": {"Mg": [2.3, 2.31, 2.37, 2.39, 2.47, 2.48], "O": [2.43, 2.83, 2.86, 2.86, 2.86, 2.87]}, "largest_move_of_a_host_atom_Å": 2.29, "the_cell's_moment_μB": 0, "highest_filled_orbital": {"eV": 0.04, "percent_on_the_guest": 1}, "lowest_empty_orbital": {"eV": 5.88, "percent_on_the_guest": 2}}, "0": {"nearest_atoms_Å": {"O": [2.14, 2.53, 2.54, 2.54], "Mg": [2.15, 2.15, 2.15]}, "largest_move_of_a_host_atom_Å": 1.42, "the_cell's_moment_μB": 0, "highest_filled_orbital": {"eV": 1.61, "percent_on_the_guest": 10}, "lowest_empty_orbital": {"eV": 6.28, "percent_on_the_guest": 1}}}}, "HSE06": {"moments_and_shares": "Hirshfeld's and Voronoi's, in our DFT code", "by_charge": {"+2": {"nearest_atoms_Å": {"Mg": [2.32, 2.32, 2.37, 2.38, 2.46, 2.47], "O": [2.43, 2.84, 2.86, 2.87, 2.87, 2.88]}, "largest_move_of_a_host_atom_Å": 2.31, "the_cell's_moment_μB": 0, "highest_filled_orbital": {"eV": 0.05, "percent_on_the_guest": 1}, "lowest_empty_orbital": {"eV": 7.17, "percent_on_the_guest": 2}}, "0": {"nearest_atoms_Å": {"Mg": [2.16, 2.16, 2.16], "O": [2.16, 2.51, 2.52, 2.52]}, "largest_move_of_a_host_atom_Å": 1.43, "the_cell's_moment_μB": 0, "highest_filled_orbital": {"eV": 1.58, "percent_on_the_guest": 9}, "lowest_empty_orbital": {"eV": 7.19, "percent_on_the_guest": 1}}}}, "DD-RSH-CAM": {"moments_and_shares": "Hirshfeld's and Voronoi's, in our DFT code", "by_charge": {"+4": {"is_settled": false, "nearest_atoms_Å": {"Mg": [2.33, 2.35, 2.39, 2.39, 2.48, 2.51], "O": [2.41, 2.85, 2.86, 2.88, 2.9]}, "largest_move_of_a_host_atom_Å": 2.31, "the_cell's_moment_μB": 2, "moment_on_the_guest_μB": 0.01, "highest_filled_orbital": {"eV": -0.29, "percent_on_the_guest": 0}, "lowest_empty_orbital": {"eV": 3.49, "percent_on_the_guest": 0}}, "+3": {"nearest_atoms_Å": {"Mg": [2.34, 2.34, 2.38, 2.39, 2.48, 2.49], "O": [2.4, 2.85, 2.87, 2.87, 2.88, 2.89]}, "largest_move_of_a_host_atom_Å": 2.29, "the_cell's_moment_μB": 1, "moment_on_the_guest_μB": 0.0, "highest_filled_orbital": {"eV": -0.28, "percent_on_the_guest": 0}, "lowest_empty_orbital": {"eV": 4.17, "percent_on_the_guest": 1}}, "+2": {"nearest_atoms_Å": {"Mg": [2.32, 2.32, 2.38, 2.39, 2.47, 2.47], "O": [2.45, 2.84, 2.86, 2.86, 2.87, 2.88]}, "largest_move_of_a_host_atom_Å": 2.32, "the_cell's_moment_μB": 0, "highest_filled_orbital": {"eV": -0.09, "percent_on_the_guest": 0}, "lowest_empty_orbital": {"eV": 9.21, "percent_on_the_guest": 2}}, "0": {"nearest_atoms_Å": {"Mg": [2.16, 2.16, 2.16], "O": [2.17, 2.51, 2.52, 2.53]}, "largest_move_of_a_host_atom_Å": 1.43, "the_cell's_moment_μB": 0, "highest_filled_orbital": {"eV": 1.47, "percent_on_the_guest": 9}, "lowest_empty_orbital": {"eV": 9.24, "percent_on_the_guest": 1}}}}}, "structure": {"host": {"relaxed_in": "r²SCAN", "relaxed_by": "our DFT code", "cell": {"a": 4.204}, "sites": [["Mg", "4a", 0, 0, 0], ["O", "4b", 0.5, 0.5, 0.5]], "starting_structure": "a measured one from the Crystallography Open Database"}, "defect_in_r²SCAN": {"supercell_vectors_Å": [[-6.306, 4.204, 6.306], [-6.306, -6.306, 4.204], [6.306, 4.204, 6.306]], "the_16_nearest_atoms_from_the_guest_by_charge_Å": {"+2": [["Mg", 0.09, 0.01, 2.3], ["Mg", -2.31, 0.01, -0.09], ["Mg", 0.11, 2.36, -0.12], ["Mg", 0.1, -2.38, -0.1], ["O", 1.7, -0.36, -1.7], ["Mg", -0.06, -0.03, -2.47], ["Mg", 2.48, -0.01, 0.05], ["O", -2.0, 0.02, 2.0], ["O", 0.11, -2.05, 1.99], ["O", -1.99, -2.06, -0.1], ["O", 0.11, 2.07, 1.98], ["O", -1.98, 2.07, -0.11], ["O", 2.18, 0.01, 2.01], ["O", -2.02, -0.01, -2.18], ["O", 0.11, 2.06, -2.18], ["O", 2.19, 2.07, -0.11]], "0": [["O", 1.26, -1.23, -1.22], ["Mg", -2.04, -0.47, -0.48], ["Mg", 0.49, -0.47, 2.04], ["Mg", 0.49, 2.03, -0.49], ["O", -1.76, 1.76, -0.43], ["O", 0.45, 1.76, 1.77], ["O", -1.76, -0.42, 1.78], ["Mg", 0.46, -2.69, -0.43], ["Mg", 0.45, -0.47, -2.69], ["Mg", 2.72, -0.44, -0.44], ["Mg", -1.7, 1.7, 1.71], ["O", -1.68, -2.48, -0.41], ["O", 0.43, -2.47, 1.7], ["O", 0.44, 1.68, -2.49], ["O", -1.69, -0.43, -2.49], ["O", 2.5, -0.41, 1.69]]}}}, "notes": {"on all the methods": ["Where this defect is positive, the Ar atom itself probably stays neutral, and the carriers lie mostly on the host's atoms, so those levels aren't Ar's own. It wasn't tested whether the same distortion would hold them without the Ar, and no barrier to it was calculated.", "Charges from +4 to −2 were calculated, in a supercell of 78 atoms whose images lie 9.9 Å apart. There, at one mean-value k-point, away from Γ, VASP relaxed 51 defect structures with PBEsol, and then, with r²SCAN, the best at each charge that the defect held. A relaxation stops, often at its first step in the second functional, once it is predicted to gain under 4 meV more in the first or 8 meV in the second (16 after its first step), and that gain is counted. One that runs out of steps may have up to 50 meV left. The size correction (after Kumagai and Oba) uses a static permittivity of 9.8. Of the structures in PBEsol, 36 began from random places, at charges of +2, +1 and 0, and one of these came to no usable end. Where PBEsol left other forms near the best there, the lowest few were relaxed in r²SCAN too. Last, three in PBEsol began from the best structure of a nearby charge. That stage found no clearly lower state that is counted.", "Only its likeliest places and some random ones were calculated, so a lower one may have been missed.", "A guest that takes a host atom's site, and leaves that atom between the others, can count as this defect too, but the search often misses such forms. The values aren't compared with those of the two as separate defects, which may cost less.", "Only the nearest neighbours are listed, so longer bonds may be left out.", "Every value leaves out spin–orbit coupling, which in r²SCAN hardly changes the host's gap.", "The host was relaxed with its symmetry kept. On a coarser k-mesh that both codes took, VASP's gap with the supercell's PAW files differs from our DFT code's in HSE06 by −0.033 eV (−0.5%), and in DD-RSH-CAM by −0.105 eV (−1.2%). The conduction-band bottom is set by our DFT code's gap, so depths below it from VASP's cells would change by as much against VASP's own.", "DD-RSH-CAM's share of exact exchange comes from the electronic permittivity in r²SCAN, and wasn't made self-consistent. Fitted to the screening in the random-phase approximation on r²SCAN's bands, its inverse range is 1.47 Å⁻¹.", "The search can still miss a lower structure. In 91 settled defects of a random sample, twelve further random starting structures at each charge that they held lowered the least energy at some Fermi level by over 0.1 eV in 11, in r²SCAN's first supercell. The median of those falls was 0.4 eV (17% of the gap), and the largest 1.9 eV. Counting unstable charges too, 27 of 424 states fell by over 0.1 eV. This record's values include no such further random structures.", "To scale any error here, 0.1 eV is 1.5% of this crystal's gap in HSE06. The tests and other runs of ours that the methods' notes cite mostly used earlier builds of the programs."], "on r²SCAN": ["Aligned by the mean electrostatic potential, HSE06's valence-band top lies 0.84 eV below r²SCAN's, and its conduction-band bottom 0.04 eV above r²SCAN's, whose gap is 5.66 eV with the supercell's settings. Unless it is said below, a deep level stays put while those edges move, so its depth changes by that edge's shift.", "With r²SCAN, VASP also relaxed the states that are stable or nearly so in a larger supercell, of 160 atoms whose images lie 12.6 Å apart, and corrected them likewise. That changed their energies by −0.10 eV at +2, −0.16 eV at +1 and −0.11 eV at 0. The results include those changes, while the structures and the relaxation that follows a capture are the first cell's. Any other charge takes the change of the nearest one that was repeated. Counting from the valence-band top, the first cell alone gave (+2/0) at 3.18 eV. A still larger cell might move the formation energy by up to as much again, either way.", "The level (+2/0) takes more than one electron at once (negative U), and there the charge +1 lies 0.39 eV higher.", "At a charge of 0, it has 4 O at 2.14 to 2.54 Å and 3 Mg at 2.15 Å, and one O atom has moved 1.4 Å away from it. At a charge of +2, it has 6 Mg at 2.30 to 2.48 Å and 1 O at 2.43 Å, and one O atom has moved 2.3 Å away from it, and two O have formed a bond of 1.44 Å.", "At a charge of +1 the defect can capture a hole from the valence-band top, which frees 3.56 eV. The atoms then move, by 3.5 amu^½ Å in mass-weighted distance, and give 2.98 eV to phonons, so the emission peaks at 0.57 eV. Of that relaxation, 0.40 eV is the correction for the cell's size, mostly for the ions' polarisation beyond it. The motion and its forces are only those within the cell. The two states' parabolas cross 0.03 eV up, which is the classical barrier to capture without light. Any error in HSE06's gap passes into these energies. This capture is at the level (+2/+1), 3.56 eV above the valence-band top and 2.98 eV below the conduction-band bottom. That isn't among the levels above, since the state at a charge of +1 misses being stable by 0.39 eV where it comes nearest. In that state, with one unpaired electron and 89% of the atoms' spin on two O, it has 6 Mg at 2.20 to 2.66 Å and 2 O at 2.22 to 2.63 Å, and one O atom has moved 1.8 Å away from it. With the atoms held, the captured hole's level lies near its band as the supercell's own run has that, which needn't be at the edge from which these energies count. So it may be mixed with that band's states, which would weaken the forces, and the phonons' energy, the Huang–Rhys factor and any emission's width aren't settled. By these energies so much of what the capture frees goes to phonons that it would hardly give light, so its peak is only for information. The hole is taken from its band's edge, though by this method it first traps itself in this crystal, by 0.33 eV, which would lower the zero-phonon line by as much. In our tests of an earlier version of this method in GaN, emission peaks were 0.15 to 0.9 eV too low, or 4 to 26% of its gap.", "These numbers aren't settled, and are only for information. With the Fermi level at the valence-band top, the formation energy came out at 6.95 eV at a charge of +3.", "With the Fermi level at the valence-band top, the formation energy is 8.07 eV at a charge of +4. By these runs that charge is never stable, and in a larger cell the defect may not keep it.", "HSE06 often makes so wide a gap too narrow, by a few tenths of an eV or, in the widest, by over 2 eV, so levels may lie further from one edge or both than is given, and one just inside the true gap may be missed. The edges' error also passes into the formation energies of charged states, and of those with a shallow or localised carrier.", "At a charge of +2, some of the holes are in a bond between the host's own O atoms. We have no sound result for such a bond in the perfect crystal, which may form it as readily, so a level at which it forms may be the host's rather than the guest's.", "The chemical potentials rest on energies at 0 K in r²SCAN, by our DFT code, of the elements, the host and any competing phases, each relaxed within its symmetry and searched for lower magnetic states in small cells. Those phases were picked from lists of known and predicted crystals by earlier calculations and learned potentials' estimates, so one may have been missed. Unmeasured cells that seem to be only the host with a little of the guest weren't counted.", "Between the charges +2 and 0 this Ar's Bader charge changes by only 0.03 e, so the carriers that make that difference probably lie mostly on the host's atoms.", "At a charge of +2 it has in effect taken one O's site in the first supercell, so the atom without a site is the host's."], "on HSE06": ["Our DFT code then relaxed the perfect cell and six of the defect's structures in HSE06, on the same lattice. The perfect cell's atoms hardly moved. The valence-band top is the perfect cell's highest level, moved by HSE06's step from its k-point to the true top, and the gap of 6.5 eV is HSE06's by our DFT code.", "At each structure's end our DFT code searched for a lower electronic state, with the net spin free. The atoms were held in that search, so it can miss a state that is lower only once they have moved. For the states that count it found none more than 0.03 eV lower.", "At a charge of +4 the defect was also relaxed from the structure and spin that it has in DD-RSH-CAM, which gave the state that counts, whose gain on relaxing is from there.", "With r²SCAN, VASP also relaxed the states that are stable or nearly so in a larger supercell, of 160 atoms whose images lie 12.6 Å apart, and corrected them likewise. That changed their energies by −0.10 eV at +2, −0.16 eV at +1 and −0.11 eV at 0. HSE06 wasn't run in that cell, and its energies at those charges are given the same changes. Any other charge takes the change of the nearest one that was repeated.", "As the Fermi level rises through the gap, the defect's charge goes from +2 to 0. (+2/0) lies 3.19 eV above the valence-band top and 3.35 eV below the conduction-band bottom. It takes more than one electron at once (negative U), and there the charge +1 lies 0.56 eV higher. No negative state was found to be stable in the gap.", "Counting from the valence-band top, the study from r²SCAN's energies, in the same gap, has (+2/0) at 3.17 eV.", "At a charge of 0, it has 3 Mg at 2.16 Å and 4 O at 2.16 to 2.52 Å, and one O atom has moved 1.4 Å away from it. At a charge of +2, it has 6 Mg at 2.32 to 2.47 Å and 1 O at 2.43 Å, and one O atom has moved 2.3 Å away from it, and two O have formed a bond of 1.39 Å.", "The defect's own relaxation in HSE06 gained 0.12 eV at +4, 0.15 eV at +3, 0.03 eV at +2, 0.01 eV at +1 and 0.01 eV at 0.", "HSE06 often makes so wide a gap too narrow, by a few tenths of an eV or, in the widest, by over 2 eV, so levels may lie further from one edge or both than is given, and one just inside the true gap may be missed.", "At a charge of +2, some of the holes are in a bond between the host's own O atoms. We have no sound result for such a bond in the perfect crystal, which may form it as readily, so a level at which it forms may be the host's rather than the guest's.", "At a charge of +2 it has in effect taken one O's site in the first supercell, so the atom without a site is the host's."], "on DD-RSH-CAM": ["Our DFT code then relaxed the perfect cell and five of the defect's structures in DD-RSH-CAM, on the same lattice. The perfect cell's atoms hardly moved. The valence-band top is the perfect cell's highest level, moved by DD-RSH-CAM's step from its k-point to the true top, and the gap of 8.5 eV is DD-RSH-CAM's by our DFT code. DD-RSH-CAM's share of exact exchange falls from 100% at short range to 33% at long range, which is the inverse of the crystal's electronic permittivity, and is half way between at 0.3 Å.", "A charge of +4 isn't counted, since its last carriers may belong to the host, and stay near the defect only in so small a cell. But it may be a real state of the defect.", "At each structure's end our DFT code searched for a lower electronic state, with the net spin free. The atoms were held in that search, so it can miss a state that is lower only once they have moved. At a charge of +4 the state that counts is that search's, with two unpaired electrons, and lies 1.41 eV below the state with no net spin from which the search began, which is part of its gain on relaxing.", "With r²SCAN, VASP also relaxed the states that are stable or nearly so in a larger supercell, of 160 atoms whose images lie 12.6 Å apart, and corrected them likewise. That changed their energies by −0.10 eV at +2, −0.16 eV at +1 and −0.11 eV at 0. DD-RSH-CAM wasn't run in that cell, and its energies at those charges are given the same changes. Any other charge takes the change of the nearest one that was repeated.", "It takes more than one electron at once (negative U), and there the charge +1 lies 0.58 eV higher. No negative state was found to be stable in the gap.", "Counting from the valence-band top, the study from r²SCAN's energies, in HSE06's gap of 6.5 eV, has (+2/0) at 3.17 eV. That puts (+2/0) 3.37 eV below HSE06's conduction-band bottom.", "At a charge of 0, it has 3 Mg at 2.16 Å and 4 O at 2.17 to 2.53 Å, and one O atom has moved 1.4 Å away from it. At a charge of +2, it has 6 Mg at 2.32 to 2.47 Å and 1 O at 2.45 Å, and one O atom has moved 2.3 Å away from it, and two O have formed a bond of 1.39 Å. At a charge of +3, with one unpaired electron and 87% of the atoms' spin on two O, it has 6 Mg at 2.34 to 2.49 Å and 2 O at 2.40 to 2.85 Å, and one O atom has moved 2.3 Å away from it, and two O have formed a bond of 1.27 Å. At a charge of +4, with two unpaired electrons and 86% of the atoms' spin on three O, it has 6 Mg at 2.33 to 2.51 Å and 1 O at 2.41 Å, and one O atom has moved 2.3 Å away from it, and two O have formed a bond of 1.27 Å.", "The defect's own relaxation in DD-RSH-CAM gained 2.20 eV at +4, 0.39 eV at +3, 0.07 eV at +2, 0.03 eV at +1 and 0.03 eV at 0.", "Of that relaxation, 0.40 eV is the correction for the cell's size, mostly for the ions' polarisation beyond it. The motion and its forces are only those within the cell. The two states' parabolas cross 5.1 eV up, which is the classical barrier to capture without light. Any error in DD-RSH-CAM's gap passes into these energies. Stiff modes rule the phonons' mean energy, so the Huang–Rhys factor is a lower bound. This hybrid's light, as it's calculated here, wasn't checked against measurement.", "That near the valence-band top, and at so high a charge, (+4/+3) may not lie in the gap at all, given the error of the correction for the cell's size.", "In the study in r²SCAN, the last hole at a charge of +3 is bound hardly more deeply, if at all, than one that traps itself in the perfect crystal, which gains 0.33 eV with its self-interaction avoided. So it may belong or pass to the host, and that charge may not be stable. In our tests on oxides of Zn, Cd or main-group metals, DD-RSH-CAM's gap was usually wider than the measured one, in nine of them by 0.7 eV on average. So this gap may be too wide, and levels may lie nearer one edge or both than is given.", "The search can miss holes that are trapped on separate anions, and the hybrid was given a further start for them only where its notes say so, on one choice of atoms. So a state with several holes may lie lower than any here, by some tenths of an eV or more, which would move or add levels on the valence band's side.", "At a charge of +3 or +2, some of the holes are in a bond between the host's own O atoms. We have no sound result for such a bond in the perfect crystal, which may form it as readily, so a level at which it forms may be the host's rather than the guest's.", "At a charge of +4, +3 and +2 it has in effect taken one O's site in the first supercell, so the atom without a site is the host's."]}, "run_times": ["HSE06 single point, with a search for lower states, in our DFT code (78 atoms): 170 s on 8 vCPUs (AMD EPYC).", "HSE06 relaxation, with a search for lower states, in our DFT code (78 atoms): 87 s on 8 vCPUs (AMD EPYC).", "HSE06 band edges of the host in our DFT code (2 atoms): 5 s on 16 vCPUs (AMD EPYC).", "HSE06 relaxation, with a search for lower states, in our DFT code, 6 runs (79 atoms): 13 to 38 s each on one H200.", "DD-RSH-CAM single point, with a search for lower states, in our DFT code (78 atoms): 275 s on 8 vCPUs (AMD EPYC).", "DD-RSH-CAM relaxation, with a search for lower states, in our DFT code (78 atoms): 150 s on 8 vCPUs (AMD EPYC).", "DD-RSH-CAM band edges of the host in our DFT code (2 atoms): 6 s on 16 vCPUs (AMD EPYC).", "DD-RSH-CAM relaxation, with a search for lower states, in our DFT code, 5 runs (79 atoms): 19 to 106 s each on one H200.", "DD-RSH-CAM single point, with a search for lower states, in our DFT code (79 atoms): 10 s on one H200.", "HSE06 single point of a reference in our DFT code (1 atoms): 6 s on 8 vCPUs (AMD EPYC).", "r²SCAN single point, with a search for lower states, in our DFT code, 3 runs (78 to 79 atoms): 38 to 80 s each on 8 vCPUs (AMD EPYC, Intel Xeon).", "r²SCAN single point of a reference in our DFT code (1 atoms): 6 s on 8 vCPUs (Intel Xeon).", "G₀W₀ of the host in our DFT code (2 atoms): 4 s on 32 vCPUs (AMD EPYC).", "G₀W₀ of a doped supercell in our DFT code, 2 runs (79 atoms): 102 to 158 s each on 16 vCPUs (AMD EPYC, Intel Xeon)."]}